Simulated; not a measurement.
{"formula": "ZrSe3", "space_group": "P2_1/m", "property": "the electronic and static permittivities, Born charges and optical vibrations at Γ", "method": {"name": "the dielectric response, starting from the crystal as relaxed in PBE", "program": "our DFT code", "run_in": "PBE", "as_run": ["Our DFT code calculated the response to a field and the vibrations at Γ by perturbation theory in PBE, for the relaxed crystal."], "by_quantity": ["birefringence: PBE, of the electrons alone, at long wavelengths; in size", "refractive index: PBE, of the electrons alone, at long wavelengths"], "in_general": "Perturbation theory gives the electronic permittivity and, except in most magnets, the Born charges. Where it can't take the ground state's functional, another stands in. Harmonic vibrations give the ions' part. Against measurements, r²SCAN's electronic permittivity was typically 5% off (HSE06's 2%), at worst 31% high or 66% low, and the top frequency 3%. Across 120 crystals, r²SCAN's static permittivity was typically 4% off below 20, and 21% above. Our DFT code gives the electrons' response and force constants. A repeat uses VASP. Our own scripts take slopes where runs give only forces or Berry phases, impose symmetry and sum rules, find the modes, and apply Gonze and Lee's formulas.", "caveats": ["In our tests r²SCAN's ε∞ was 7% above measurement in GaAs, but 29% in Cu₂O, whose band edge has d states."]}, "notes": ["Our DFT code calculated the response to a field and the vibrations at Γ by perturbation theory in PBE, for the relaxed crystal."], "caution": "Some of these results are doubtful; see the notes after them.", "structure": {"cell": {"a": 5.484, "b": 3.78, "c": 10.306, "beta": 96.09}, "sites": [["Zr", "2e", 0.2211, 0.25, 0.3553], ["Se", "2e", 0.0269, 0.25, 0.8039], ["Se", "2e", 0.5939, 0.25, 0.8036], ["Se", "2e", 0.74, 0.25, 0.4498]], "relaxed_in": "PBE", "starting_structure": "a measured one from the Crystallography Open Database"}, "values": {"electronic_permittivity": 9.38, "static_permittivity": 12.8, "refractive_index": 3.063, "birefringence": 1.266, "lowest_optical_vibration_at_Γ_in_cm⁻¹": 34, "highest_vibration_at_Γ_without_the_longitudinal_shift_in_cm⁻¹": 286, "highest_vibration_at_Γ_with_the_longitudinal_shift_in_cm⁻¹": 290}, "notes_on_the_results": {"notes": ["Electronic permittivity ε∞, with the ions held: 11.06 along b, and from 4.93 to 12.16 in the plane of a and c, with a mean of 9.38. Well below the gap and above the vibrations, the mean gives a refractive index of 3.063, and the birefringence is 1.266. Light that passes straight through the layers has indices of 3.326 and 3.487, which differ by 0.161. In PBE, whose gaps are usually too narrow, the least direct gap is only 0.62 eV, so the index and the figures that follow from it may be too large. In our tests r²SCAN's ε∞ was 7% above measurement in GaAs, but 29% in Cu₂O, whose band edge has d states.", "Born charges in e, as means over directions: Zr +3.15 (principal values +1.27, +2.39 and +5.78), Se1 −0.70 (principal values −1.56, −0.51 and −0.02), Se2 −0.68 (principal values −1.56, −0.48 and +0.01), Se3 −1.77 (principal values −2.66, −1.91 and −0.74).", "Static permittivity, with the ions free and the cell held: 19.0 along b, and from 5.16 to 14.2 in the plane of a and c, with a mean of 12.8. For a field straight across the layers it is 5.16. Of the 3.38 that the ions add to the mean, 2.49 comes from the vibration at 177 cm⁻¹ (kinetic energy 72% Zr and 28% Se) and 0.29 from that at 213 cm⁻¹ (66% Zr and 34% Se). The lowest vibration that adds 0.1 or more is at 38 cm⁻¹ (94% Se), and adds 0.15. The polar vibrations' mean frequency, weighted by what each adds and taken over inverse squares, is 125 cm⁻¹.", "Optical vibrations at Γ, without the longitudinal shift, run from 34 to 286 cm⁻¹, and number 21. The lowest one's kinetic energy is 99% Se, and the highest one's 85% Se and 15% Zr. With the field that a long polar wave brings, the highest frequency in any direction is 290 cm⁻¹, and that vibration's kinetic energy is 79% Se and 21% Zr."], "on_the_method": {"caveats": ["In PBE, whose gaps are usually too narrow, the least direct gap is only 0.62 eV, so the index and the figures that follow from it may be too large."]}}, "run_times": {"this_calculation": ["Our DFT code, PBE DFPT Γ-point phonons, permittivity and Born charges with their ground state (8 atoms, 180 k-points, 1,152-point k-mesh for the field's response in a reduced basis, 1,680-point k-mesh for the sum of the electric susceptibility): 6.5 min on 16 vCPUs (Intel Xeon)."]}}